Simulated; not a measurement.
{"formula": "Mg4Ir7As6", "space_group": "Im-3m", "property": "thermal expansion", "method": {"name": "the quasi-harmonic approximation to first order (Grüneisen's relation), by finite displacements in r²SCAN", "program": "The DFT code for the forces and stresses, with our own scripts for the phonons and their sums", "known_error": "In our test of r²SCAN on 24 metals, mostly elements, the mean coefficient near 300 K was typically 10% from the measured one, and nine in ten were within 27%."}, "notes": ["The phonons are frozen waves at one special wavevector, in a supercell of 34 atoms, with the crystal pulled and pushed by up to 0.8%.", "The modes and the stiffness are kept as at 0 K, so above 300 K a real crystal's coefficient usually rises further than these do.", "The full quasi-harmonic approximation, which lets the crystal soften as it swells, is no surer than the first order. Here the full approximation takes each frequency as a straight line in the strain. In our test on seven cubic crystals, a fifth to a third of its rise over the first-order value came from that simplification.", "In our test, a finer set of wavevectors typically moved the Grüneisen parameter of a group of modes by under 0.1, but by up to 0.4, and its mean frequency by up to 6%.", "The listed modes are at the volume of 0 K, and their Grüneisen parameters are for pressure from all sides. A single mode's is less sure than a group's, above all at a low frequency.", "Left out are defects, melting and other changes of phase, and any anharmonicity beyond the modes' shift with strain.", "A mean coefficient is over the directions, and at one temperature unless a range is named. The bulk moduli are Reuss's bound. Those at 0 and 300 K are the static lattice's at those temperatures' volumes, so they have only the softening that comes from swelling. The modes are grouped by frequency, and their Grüneisen parameters are weighted by heat capacity. Those, the thermal pressures and any compliances are at the volume of 0 K with zero-point motion, and the mean coefficient is the thermal pressure over three times the modulus there.", "The values leave out spin–orbit coupling."], "structure": {"cell": {"a": 8.116}, "sites": [["Mg", "8c", 0.25, 0.25, 0.25], ["Ir", "2a", 0, 0, 0], ["Ir", "12d", 0.25, 0, 0.5], ["As", "12e", 0.3145, 0, 0]], "relaxed_in": "r²SCAN", "starting_structure": "a measured one from the Crystallography Open Database"}, "values": {"mean_linear_expansion_at_300_K_1e-6_per_K": 10.7, "mean_linear_expansion_by_temperature_1e-6_per_K": {"100 K": 7.3, "200 K": 10.0, "300 K": 10.7, "400 K": 11.0, "500 K": 11.2, "700 K": 11.3, "1000 K": 11.5, "1300 K": 11.6}, "mean_linear_expansion_from_300_to_1000_K_1e-6_per_K": 11.3, "fully_quasi_harmonic_expansion_at_300_K_1e-6_per_K": 11.5, "electrons_part_of_expansion_1e-6_per_K": 0.1, "mean_gruneisen_parameter_at_300_K": 2.19, "mean_frequency_by_third_of_the_modes_cm-1": {"lowest": 89, "middle": 165, "highest": 246}, "gruneisen_parameter_by_third_of_the_modes": {"lowest": 2.4, "middle": 2.1, "highest": 2.1}, "part_of_mean_expansion_by_third_of_the_modes_1e-6_per_K": {"lowest": 4.0, "middle": 3.4, "highest": 3.2}, "thermal_pressure_at_300_K_MPa_per_K": 5.5, "zero_point_swelling_percent_of_volume": 0.39, "volume_at_300_K_Å3_per_atom": 15.89, "density_at_300_K_g_per_cm3": 11.63, "static_bulk_modulus_GPa": 173, "bulk_modulus_at_0_K_GPa": 170, "bulk_modulus_at_300_K_GPa": 165, "heat_capacity_at_constant_pressure_at_300_K_J_per_K_mol_atoms": 24.2, "specific_heat_at_300_K_J_per_g_K": 0.217, "electrons_part_of_heat_capacity_J_per_K_mol_atoms": 0.2, "calculated_wavevectors": [{"at": "H", "modes_as_cm-1_and_gruneisen_parameter": [[53, 3.4], [53, 3.4], [53, 3.4], [61, 1.8], [61, 1.8], [61, 1.8], [89, 1.7], [89, 1.7], [89, 1.7], [106, 1.8], [106, 1.8], [106, 1.8], [116, 3.2], [116, 3.2], [116, 3.2], [118, 2.2], [118, 2.2], [118, 2.2], [118, 2.0], [118, 2.0], [118, 2.0], [126, 2.8], [126, 2.8], [147, 2.1], [147, 2.1], [147, 2.1], [158, 1.9], [202, 2.34], [202, 2.34], [202, 2.34], [212, 1.92], [223, 1.62], [223, 1.62], [223, 1.62], [223, 1.82], [223, 1.82], [223, 1.82], [237, 2.13], [237, 2.13], [237, 2.13], [242, 2.27], [242, 2.27], [242, 2.27], [251, 2.12], [251, 2.12], [251, 2.12], [251, 2.07], [251, 2.07], [258, 2.02], [258, 2.02], [295, 1.9]]}]}, "measured": ["Measured: volume 15.53 Å³/atom (diffraction)."], "ground_state": {"method": "r²SCAN", "program": "dft", "energy_above_hull_meV_per_atom": 6, "magnetic_order": "none"}, "notes_on_the_results": {"notes": ["The wavevectors were chosen by the learned potentials PET-OMAD and PET-MAD, which give 9.2 and 11.2 × 10⁻⁶/K for the mean coefficient at 300 K, on structures that the potentials relaxed and DFT didn't. In our tests such a set typically missed a denser one's mean coefficient by 1%, and one time in ten by 4%.", "No mode at these wavevectors has a negative Grüneisen parameter.", "In DFT the crystal has no imaginary mode at the wavevectors that were calculated for these numbers, near the volume that zero-point motion gives it. The electrons are smeared by 0.25 eV, which can hide an instability that comes from states near the Fermi level. The crystal is stable throughout the zone in the learned potentials PET-OMAD, PET-MAD and PET-OMat, on structures that the potentials relaxed and DFT didn't.", "A separate calculation of its harmonic spectrum, by frozen waves, found no imaginary mode at its own wavevectors."]}, "run_times": {"this_property": ["The learned potential PET-OMAD, relaxation, and quasi-harmonic phonons in supercells (17-atom unit cell): 82 s on 4 vCPUs (AMD EPYC).", "The learned potential PET-MAD, relaxation, and quasi-harmonic phonons in supercells (17-atom unit cell): 2.1 min on 4 vCPUs (AMD EPYC).", "The learned potential PET-OMat, relaxation, and quasi-harmonic phonons in supercells (17-atom unit cell): 76 s on 4 vCPUs (AMD EPYC).", "r²SCAN single point, 8 runs (17 atoms, 6×6×6 k-mesh): 14 to 22 s each on 4 vCPUs (Intel Xeon), summing to 2.7 min.", "r²SCAN single point, 6 runs (34 atoms, 48 k-points): 42 to 63 s each on 16 vCPUs (Intel Xeon), summing to 5.0 min.", "Together these used 1.8 vCPU-hours."]}}